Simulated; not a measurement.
{"formula": "KZnCrCl6", "space_group": "P-31c", "property": "electric field gradients and quadrupole couplings", "method": {"name": "r²SCAN+U+rVV10 (U = 1 eV on Cr)", "program": "dft", "known_error": "In our tests on 74 crystals, none a known magnet or with a U, 83 quadrupole couplings lay typically 10% from the measured ones, but small ones can be far off, and in four salts with nearly degenerate d orbitals Fe's Mössbauer splittings were mostly 1.6 to 3 times too large."}, "notes": ["The gradients are for atoms at rest. Vzz is the tensor's principal value of largest size. A coupling is the size of eQVzz/h, for the isotope's tabulated quadrupole moment Q (Stone, IAEA, INDC(NDS)-0833, 2021).", "The gradients are those of the magnetic state, whose order, uneven filling of the orbitals or slight distortion can give a site a gradient or an asymmetry that the structure's symmetry forbids. Where it makes a site's atoms differ, the largest is given. An NQR line leaves out the hyperfine field of that order, which would split it.", "The remaining notes are on the crystal's structure and ground state.", "In our tests on five chlorides and bromides, the gap in r²SCAN with a U was up to 1.5 eV too narrow.", "r²SCAN+U+rVV10 can choose the wrong magnetic order, or give one to a crystal that really has none."], "caution": "Some of these results are doubtful; see the notes after them.", "structure": {"cell": {"a": 6.223, "c": 13.672}, "sites": [["K", "2b", 0, 0, 0], ["Zn", "2c", "1/3", "2/3", 0.25], ["Cr", "2d", "2/3", "1/3", 0.25], ["Cl", "12i", 0.011, 0.3719, 0.6505]], "relaxed_in": "r²SCAN+U+rVV10 (U = 1 eV on Cr)", "starting_structure": "a calculated one from the Alexandria database"}, "values": {"sites": {"K": {"Vzz_1e21_V_per_m2": -1.41, "asymmetry": 0.0, "isotope": "39K", "quadrupole_coupling_size_MHz": 2.05, "highest_NQR_line_MHz": 1.03}, "Zn": {"Vzz_1e21_V_per_m2": 0.42, "asymmetry": 0.0, "isotope": "67Zn", "quadrupole_coupling_size_MHz": 1.24, "highest_NQR_line_MHz": 0.373}, "Cr": {"Vzz_1e21_V_per_m2": 0.186, "asymmetry": 0.0, "isotope": "53Cr", "quadrupole_coupling_size_MHz": 0.676, "highest_NQR_line_MHz": 0.338}, "Cl": {"Vzz_1e21_V_per_m2": -10.5, "asymmetry": 0.85, "Vzz_axis": "at 89° to its shortest bond (to Cr)", "isotope": "35Cl", "quadrupole_coupling_size_MHz": 20.7, "highest_NQR_line_MHz": 11.5}}}, "ground_state": {"method": "r²SCAN+U+rVV10", "program": "dft", "energy_above_hull_meV_per_atom": 20, "magnetic_order": "ferromagnetic", "kind_of_order_is_decided_in_this_method": false}, "notes_on_the_results": {"notes": ["By Löwdin's projections, Cl's p orbital along the axis of Vzz holds 1.96 electrons, and the two across it 1.80 each on average. These counts move charge from anions to cations, so they compare only between sites with like neighbours, and to about 0.03 electron. In our tests an imbalance of under 0.2 electron followed the gradient poorly.", "Where the asymmetry is near 1, Vzz's sign and axis say little.", "The remaining notes are on the crystal's structure and ground state.", "The magnetic order is undecided, since the lowest states are too close to rank with confidence.", "The gap depends on the order: in r²SCAN+U+rVV10 and on the same k-points, another state, with opposed spins and no net moment, has a gap that is 0.06 eV wider."]}, "run_times": {"this_property": ["r²SCAN+U+rVV10 single point with electric field gradients (18 atoms, 96 k-points, spin-polarised): 39 s on 16 vCPUs (Intel Xeon).", "r²SCAN+U+rVV10 single point (18 atoms, 96 k-points, spin-polarised): 52 s on 16 vCPUs (Intel Xeon).", "Together these used 24 vCPU-minutes."]}}